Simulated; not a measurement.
{"fragment": "HBr", "formula": "HBr", "face": "TiSi(210)", "about": "Part of a network of reactions for the thermal atomic layer deposition of TiSi on itself. The slab was cut from the crystal at rev-vdW-DF2's lattice (a = 6.520, b = 3.632, c = 4.994 Å), and is 8.2 Å thick, with its lowest 56% of atoms held and Si outermost. In rev-vdW-DF2 it had the lowest surface energy of 38 endings of 9 low-index faces that aren't polar, each in its smallest cell, at chemical potentials midway between those of the film's equilibria with its two neighbouring solids. In rev-vdW-DF2's tests of this slab with Cl, CO and an adatom, a finer k-mesh than the energies' moved an energy of adsorption by up to 0.005 eV (0.3%), a wider cell (where the site was the same) by 0.006 eV (0.4%), and more held layers by 0.03 eV (1.6%), where the percentages are of those energies' mean size.", "method": "Plane-wave PAW DFT. rev-vdW-DF2 made the structures and vibrations, from starts that learned potentials proposed, and r²SCAN+rVV10, optB88-vdW and RPBE are single points on those structures. optB88-vdW is close kin to rev-vdW-DF2, so their agreement shows little, and RPBE has no dispersion, so it binds large fragments too weakly. A star marks what is adsorbed. Each fragment is alone in its cell on a clean face, where a film that grows is crowded and rough. Energies are electronic, with no zero-point energy unless they say so. The slab is Ti32Si32, with its lowest 36 atoms held, in a cell of 0.97 nm² by 25 Å, with a dipole correction. Its k-mesh is 2×2 shifted for structures and 3×3 shifted for energies, which are extrapolated from a Gaussian smearing of 0.2 eV. Each energy had a search for lower electronic states. rev-vdW-DF2's also tested for a magnet, and the other methods have spin only where it found one. Free molecules and solids were relaxed in rev-vdW-DF2 too, in cells and meshes of their own, and each method has one cutoff for them and the slab. Atoms count as bonded within 1.22 times the sum of their covalent radii plus 0.1 Å, and hollows of different stacking aren't told apart. Wavenumbers are with the slab held still, so by the reduced mass the stretch of a bond to one of its atoms is too low, by up to about half where that atom is much the lighter.", "search": "The learned potential PET-MAD relaxed 32 starts, which were made by docking it at random sites. It then tried 16 changes to the lowest. Another learned potential relaxed 48 more starts. DFT relaxed 4 of the proposed structures.", "known_errors": ["Against 9 binding energies of H, O and small molecules on Ru, Rh and Ir, derived from measurements, the mean absolute error was 0.33 eV (29% of the mean size) in rev-vdW-DF2, 0.49 (43%) in r²SCAN+rVV10, 0.33 (29%) in optB88-vdW and 0.29 (25%) in RPBE. In rev-vdW-DF2, all of them were too strong. RPBE's error is mostly that of NH₃ and two alkanes, which it binds too weakly or not at all. In rev-vdW-DF2, 7 differences between them of over 0.2 eV (0.61 on average) were 25% off, and 100% had the right sign. So rev-vdW-DF2 missed our pass mark (0.2 eV and 25%, with differences under 50% off and 85% right in sign). Trends between faces are barely tested. No measured case had a halogen, a precursor or a large ligand, or was on Mo or a compound.", "A random 75 early fragments were searched again, about three times as hard and from another seed. In rev-vdW-DF2 that found a state over 0.1 eV lower (3% of a mean formation energy) in 6 of them, by at most 0.8 eV. The larger ones among them had had about 50 to 65 starts on PET-MAD, where later ones have 112."], "first_starts_that_became_something_else_on_PET-MAD": {"Br* + H*": 21}, "adsorption_energy_eV": {"reaction": "HBr(g) → HBr*", "rev-vdW-DF2": -0.53, "r²SCAN+rVV10": -0.56, "optB88-vdW": -0.56, "RPBE": -0.1, "range": "0.46 eV, 105% of their mean size (0.03 eV without RPBE)", "signs": "agree"}, "desorption": {"about": "Whole, by detailed balance with an ideal gas, assuming that every collision sticks with no barrier, on 15 sites a nm². It may react sooner. The adsorbate's atoms vibrate harmonically on a rigid slab, with imaginary modes and those under 50 cm⁻¹ raised to that, which understates the entropy of what is loosely bound.", "°C": [200, 300, 400], "rev-vdW-DF2_zero_point_change_on_adsorbing_eV": 0.04, "free_energy_of_adsorption_at_10_Pa_eV": {"rev-vdW-DF2": [0.52, 0.73, 0.94], "r²SCAN+rVV10": [0.49, 0.7, 0.91], "optB88-vdW": [0.5, 0.71, 0.91]}, "log10_rate_constant_per_s": {"rev-vdW-DF2": [9.5, 10.3, 10.9], "r²SCAN+rVV10": [9.2, 10.1, 10.7], "optB88-vdW": [9.2, 10.1, 10.7], "range": [0.3, 0.2, 0.2]}, "unbound_at_this_structure_or_too_weakly_bound_for_a_rate_in": ["RPBE"]}, "in_rev-vdW-DF2": {"bonded": "Br to 1 Ti", "bonds_to_the_slab_Å": {"Br1–Ti(s)": [2.76]}, "own_bonds_Å": {"Br1–H2": 1.46}, "bader_charge_e": -0.03, "bader_charges_e": {"Br1": -0.15, "H2": 0.12}, "work_function_eV": {"clean": 4.59, "with_it": 4.14}, "d_band_centre_of_the_bonded_atoms_when_clean_eV": 0.99, "largest_move_of_a_slab_atom_Å": 0.09, "wavenumbers_cm-1": "32 46 90 226 425 2307", "structure_Å": "Br1 0.00 0.00 2.41; H2 0.95 0.94 2.99; Ti(s) 0.38 0.06 -0.33"}, "run_times": ["a search for a fragment's poses with the learned potential PET-MAD (66 atoms): 115 s on 16 vCPUs (AMD EPYC).", "relaxations with a learned potential, and not DFT (66 atoms): 3 s on one shared H100.", "rev-vdW-DF2 relaxation of a slab, 5 runs (64 to 66 atoms): 34 to 70 s each on 16 vCPUs (AMD EPYC, Intel Xeon).", "rev-vdW-DF2 single point on a slab, with a search for lower electronic states, 3 runs (64 to 66 atoms): 60 to 327 s each on 16 vCPUs (AMD EPYC, Intel Xeon).", "r²SCAN+rVV10 single point on a slab, with a search for lower electronic states, 2 runs (64 to 66 atoms): 75 to 346 s each on 16 vCPUs (AMD EPYC, Intel Xeon).", "optB88-vdW single point on a slab, with a search for lower electronic states, 2 runs (64 to 66 atoms): 66 to 72 s each on 16 vCPUs (Intel Xeon).", "RPBE single point on a slab, with a search for lower electronic states, 2 runs (64 to 66 atoms): 31 to 32 s each on 16 vCPUs (Intel Xeon).", "rev-vdW-DF2 force constants of an adsorbate by finite differences in the DFT code (66 atoms): 99 s on 16 vCPUs (AMD EPYC)."]}